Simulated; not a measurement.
{"property": "binding energies and charge levels of a defect pair", "host": "Hf₀.₅Zr₀.₅O₂ in hafnia's polar orthorhombic form, with Hf and Zr in alternate (001) planes", "formula": "HfZrO4", "space_group": "Pc", "defect": "Ga on a site of Hf next to W on a site of Hf", "symbol": "Ga_Hf–W_Hf", "method": "The defects' values and the gaps are calculated by DFT, and not measured. The main ones are the hybrid HSE06's, with PBE0's and r²SCAN's beside them where those were obtained. The program is the DFT code, a plane-wave PAW code, at 420 eV, with one mean-value k-point in each supercell. In every functional the cell is held at r²SCAN's lattice, and the host's sites and the distances between them are r²SCAN's. At each charge r²SCAN relaxed many starts in the small cell (sites, bonds made or broken, spins and random moves), and the best of those in the main cell. HSE06 then relaxed the best few at the charges that might be stable, with further starts where a carrier might settle on one atom. PBE0, whose gap is wider, relaxed HSE06's lowest states again. Charged cells have Kumagai and Oba's correction (Phys. Rev. B 89, 195205), by our own code, with the static permittivity. Band edges are the perfect crystal's in the same functional, a hybrid's from a coarse mesh plus r²SCAN's change to a fine one, and they aren't shifted to the measured gap. As a check of the size, r²SCAN's lowest structures were relaxed again in the large cell. There is no spin–orbit coupling, dispersion term or vibrational energy. Each run's spin is collinear and fixed. Open shells with no net spin were tried only on dangling bonds in a covalent crystal, or where some moments had turned over by themselves. Holes on separate anions were mostly tried only with parallel spins, so their net spin is undecided.", "known_error": "Against 60 measured levels of pairs, most of them in Si and none a deep one in an oxide, this method's HSE06 missed by 0.09 eV on average and by at most 0.42, so close levels or spins may be in the wrong order, and 14 of the 60 came out metastable or at or beyond a band's edge. Against 18 measured binding energies HSE06 missed by 0.21 eV on average and by at most 0.74, nearly always binding too strongly. Other functionals' values weren't checked against measurements. Levels in wide-gap oxides and nitrides are probably less sure, since they move with the share of exact exchange. The large cell moved about 95% of r²SCAN's levels and bindings by 0.09 eV or less, though it tends to move a layered host's further. Searching 61 defects again, with three times the random moves, found a lower state in HSE06 for 5 of them, by 0.2 to 0.5 eV, and at 7 of 183 stable charges.", "definitions": "The two parts are nearest neighbours of their kinds of site, and an interstitial lies beside its partner or on an atom beside it. A binding energy is the separate parts' energy less the pair's, so it's positive where they attract. At a fixed charge the parts share it in the cheapest way that their counted states allow, which may leave a hole (h⁺) or an electron (e⁻) to the crystal. At a given Fermi level each has its own stable charge, and electrons come and go at that level. A neutral defect is the lowest of its neutral state and its charged ones with their carriers given to the crystal, at the band's edge or self-trapped. Each charge has the lowest sites, shape and spin that were found for it, so a level may join states on unlike sites. Levels are thermodynamic. Stable charges, structures and unlabelled values are HSE06's. A level at or just beyond an edge is of a localised state, and may lie inside the real gap, above all where HSE06's is too narrow. Another functional's values are for the same charges, from its own valence band, and may lie outside its own gap. They're left out where no such state was obtained in it, or its lowest isn't counted. A state isn't counted if a carrier has over 30% of its weight spread on the far half of the atoms, so shallow, hydrogen-like levels are missing, and such a donor or acceptor shows as charged across the gap. Nor is one in which the host breaks down at an extreme charge, by joining its anions with more holes than the parts bring or by further atoms leaving their sites, though most that have a milder charge's shape do count, as do most pairs with v_O at +2. Such states weren't searched in full. A state's energy is its cell's less the perfect cell's, with its electrons exchanged at the valence band's top and no reservoir for its atoms. Its nearest atoms are in Å from its middle. An atom's moment is the spin in its share of the cell, which can be a neighbour's dangling bond's. A small v is a vacancy.", "notes_with_values_in_HSE06_unless_they_name_another_method": ["At charges of +5 and above the search is much less sure in this polar host. In HSE06, like defects in polar HfO₂ and Hf₀.₅Zr₀.₅O₂ differed there by up to 2 eV.", "Some of these results are doubtful; see the notes after them."], "band_gap_eV": {"HSE06": 5.58, "PBE0": 6.35, "r2SCAN": 4.47}, "binding_energies": {"at_fixed_charge": [{"reaction": "Ga_Hf(0) + W_Hf(+2) → Ga_Hf–W_Hf(+2)", "binding_eV": {"HSE06": 0.39, "PBE0": 0.39, "r2SCAN": 0.44, "r2SCAN_in_the_large_cell": 0.43}}, {"reaction": "Ga_Hf(-1) + W_Hf(+2) → Ga_Hf–W_Hf(+1)", "binding_eV": {"HSE06": 0.69, "PBE0": 0.69, "r2SCAN": 0.67, "r2SCAN_in_the_large_cell": 0.65}}, {"reaction": "Ga_Hf(-1) + W_Hf(+1) → Ga_Hf–W_Hf(0)", "binding_eV": {"HSE06": 0.42, "PBE0": 0.42, "r2SCAN": 0.42, "r2SCAN_in_the_large_cell": 0.41}}, {"reaction": "Ga_Hf(-1) + W_Hf(0) → Ga_Hf–W_Hf(-1)", "binding_eV": {"HSE06": 0.05, "PBE0": 0.05, "r2SCAN": 0.06, "r2SCAN_in_the_large_cell": 0.05}}, {"reaction": "Ga_Hf(-1) + W_Hf(-1) → Ga_Hf–W_Hf(-2)", "binding_eV": {"HSE06": 0.0, "PBE0": 0.0, "r2SCAN": -0.01, "r2SCAN_in_the_large_cell": -0.04}}, {"reaction": "Ga_Hf(-1) + W_Hf(-3) → Ga_Hf–W_Hf(-4)", "binding_eV": {"HSE06": -0.22, "PBE0": -0.22, "r2SCAN": -0.21, "r2SCAN_in_the_large_cell": -0.29}}, {"reaction": "Ga_Hf(-3) + W_Hf(-4) → Ga_Hf–W_Hf(-7)", "binding_eV": {"HSE06": -0.45, "PBE0": -0.49, "r2SCAN": -0.35, "r2SCAN_in_the_large_cell": -0.51}}], "by_fermi_level_in_HSE06": [{"fermi_level": "the host's own trapped hole's", "reaction": "Ga_Hf(+1) + W_Hf(+2) + e⁻ → Ga_Hf–W_Hf(+2)", "doubt": "Undecided, since in HSE06 it would move by -0.4 eV with the rearranged states that aren't counted.", "binding_eV": {"HSE06": 0.18}}, {"fermi_level": "mid-gap", "reaction": "Ga_Hf(-1) + W_Hf(+2) → Ga_Hf–W_Hf(+1)", "binding_eV": {"HSE06": 0.69}}, {"fermi_level": "the conduction band's bottom", "reaction": "Ga_Hf(-3) + W_Hf(-6) → Ga_Hf–W_Hf(-7) + 2 e⁻", "doubt": "Undecided, since in HSE06 it would move by -0.4 eV with the rearranged states that aren't counted.", "binding_eV": {"HSE06": -0.53}}], "between_neutral_defects_in_HSE06": {"binding_eV": {"HSE06": 3.0}, "with_their_carriers_in_the_crystal": []}}, "stable_charges_in_HSE06": [2, 1, 0, -1, -2, -4, -7], "charge_transition_levels": [{"transition": "(+2/+1)", "above_valence_band_eV": {"HSE06": 0.55, "PBE0": 0.94, "r2SCAN": -0.01, "r2SCAN_in_the_large_cell": -0.01}, "below_conduction_band_in_HSE06_eV": 5.03}, {"transition": "(+1/0)", "above_valence_band_eV": {"HSE06": 3.33, "PBE0": 3.71, "r2SCAN": 2.72, "r2SCAN_in_the_large_cell": 2.7}, "below_conduction_band_in_HSE06_eV": 2.26}, {"transition": "(0/-1)", "above_valence_band_eV": {"HSE06": 3.8, "PBE0": 4.19, "r2SCAN": 3.13, "r2SCAN_in_the_large_cell": 3.13}, "below_conduction_band_in_HSE06_eV": 1.78}, {"transition": "(-1/-2)", "above_valence_band_eV": {"HSE06": 4.78, "PBE0": 5.18, "r2SCAN": 4.08, "r2SCAN_in_the_large_cell": 4.11}, "below_conduction_band_in_HSE06_eV": 0.81}, {"transition": "(-2/-4)", "above_valence_band_eV": {"HSE06": 5.13, "PBE0": 5.53, "r2SCAN": 4.24, "r2SCAN_in_the_large_cell": 4.25}, "below_conduction_band_in_HSE06_eV": 0.46}, {"transition": "(-4/-7)", "above_valence_band_eV": {"HSE06": 5.4, "PBE0": 5.8, "r2SCAN": 4.58, "r2SCAN_in_the_large_cell": 4.62}, "below_conduction_band_in_HSE06_eV": 0.19}], "levels_of_metastable_charges_between": [{"transition": "(-2/-3)", "above_valence_band_eV": {"HSE06": 5.17, "r2SCAN": 4.27}, "below_conduction_band_in_HSE06_eV": 0.41}, {"transition": "(-3/-4)", "above_valence_band_eV": {"HSE06": 5.08, "r2SCAN": 4.21}, "below_conduction_band_in_HSE06_eV": 0.5}, {"transition": "(-4/-5)", "above_valence_band_eV": {"HSE06": 5.56, "r2SCAN": 4.7}, "below_conduction_band_in_HSE06_eV": 0.02}, {"transition": "(-5/-6)", "above_valence_band_eV": {"HSE06": 5.29, "r2SCAN": 4.52}, "below_conduction_band_in_HSE06_eV": 0.29}, {"transition": "(-6/-7)", "above_valence_band_eV": {"HSE06": 5.34, "r2SCAN": 4.51}, "below_conduction_band_in_HSE06_eV": 0.24}], "parts_alone": {"Ga_Hf": {"stable_charges_in_HSE06": [1, 0, -1, -3], "charge_transition_levels": [{"transition": "(+1/0)", "above_valence_band_eV": {"HSE06": 0.55, "PBE0": 0.93, "r2SCAN": -0.11}, "below_conduction_band_in_HSE06_eV": 5.04}, {"transition": "(0/-1)", "above_valence_band_eV": {"HSE06": 0.85, "PBE0": 1.24, "r2SCAN": 0.22, "r2SCAN_in_the_large_cell": 0.21}, "below_conduction_band_in_HSE06_eV": 4.73}, {"transition": "(-1/-3)", "above_valence_band_eV": {"HSE06": 5.3, "PBE0": 5.69, "r2SCAN": 4.52, "r2SCAN_in_the_large_cell": 4.53}, "below_conduction_band_in_HSE06_eV": 0.28}], "levels_of_metastable_charges_between": [{"transition": "(-1/-2)", "above_valence_band_eV": {"HSE06": 5.43, "PBE0": 5.84, "r2SCAN": 4.62, "r2SCAN_in_the_large_cell": 4.63}, "below_conduction_band_in_HSE06_eV": 0.15}, {"transition": "(-2/-3)", "above_valence_band_eV": {"HSE06": 5.17, "PBE0": 5.55, "r2SCAN": 4.42, "r2SCAN_in_the_large_cell": 4.43}, "below_conduction_band_in_HSE06_eV": 0.41}]}, "W_Hf": {"stable_charges_in_HSE06": [2, 1, 0, -1, -3, -4, -6], "charge_transition_levels": [{"transition": "(+2/+1)", "above_valence_band_eV": {"HSE06": 3.06, "PBE0": 3.44, "r2SCAN": 2.46, "r2SCAN_in_the_large_cell": 2.46}, "below_conduction_band_in_HSE06_eV": 2.53}, {"transition": "(+1/0)", "above_valence_band_eV": {"HSE06": 3.43, "PBE0": 3.82, "r2SCAN": 2.77, "r2SCAN_in_the_large_cell": 2.77}, "below_conduction_band_in_HSE06_eV": 2.15}, {"transition": "(0/-1)", "above_valence_band_eV": {"HSE06": 4.73, "PBE0": 5.13, "r2SCAN": 4.02, "r2SCAN_in_the_large_cell": 4.02}, "below_conduction_band_in_HSE06_eV": 0.86}, {"transition": "(-1/-3)", "above_valence_band_eV": {"HSE06": 5.02, "PBE0": 5.42, "r2SCAN": 4.14, "r2SCAN_in_the_large_cell": 4.13}, "below_conduction_band_in_HSE06_eV": 0.57}, {"transition": "(-3/-4)", "above_valence_band_eV": {"HSE06": 5.36, "PBE0": 5.76, "r2SCAN": 4.55, "r2SCAN_in_the_large_cell": 4.59}, "below_conduction_band_in_HSE06_eV": 0.22}, {"transition": "(-4/-6)", "above_valence_band_eV": {"HSE06": 5.54, "PBE0": 5.96, "r2SCAN": 4.73, "r2SCAN_in_the_large_cell": 4.76}, "below_conduction_band_in_HSE06_eV": 0.04}], "levels_of_metastable_charges_between": [{"transition": "(-1/-2)", "above_valence_band_eV": {"HSE06": 5.04, "PBE0": 5.44, "r2SCAN": 4.15, "r2SCAN_in_the_large_cell": 4.12}, "below_conduction_band_in_HSE06_eV": 0.54}, {"transition": "(-2/-3)", "above_valence_band_eV": {"HSE06": 4.99, "PBE0": 5.39, "r2SCAN": 4.12, "r2SCAN_in_the_large_cell": 4.14}, "below_conduction_band_in_HSE06_eV": 0.59}, {"transition": "(-5/-6)", "above_valence_band_eV": {"HSE06": 5.44, "PBE0": 5.86, "r2SCAN": 4.67, "r2SCAN_in_the_large_cell": 4.71}, "below_conduction_band_in_HSE06_eV": 0.14}]}}, "states": [{"method": "HSE06", "charge": 2, "stable_for_fermi_levels_eV": [0.0, 0.55], "net_spin_μB": 1, "structure": "One Ga lies 0.30 Å from a 7-fold site of Hf, with 6 O at 1.97 to 2.04 Å. One W lies on a 7-fold site of Hf, with 7 O at 1.82 to 2.26 Å. Those two atoms are 3.65 Å apart. Its largest moments, in μB, are 0.80 on O and 0.11 on O.", "energy_eV": {"HSE06": 17281.546}, "of_which_Kumagai_Oba_correction_eV": -0.21, "nearest_atoms": ["Ga 1.41 1.15 0.11", "W -1.41 -1.15 -0.11", "O -2.26 -2.63 -0.74", "O -0.65 -0.08 -1.43", "O -2.62 -0.21 1.07", "O 1.73 2.17 1.76", "O -0.94 -2.11 1.57", "O -0.08 0.16 0.99", "O 2.13 -0.10 -1.30", "O 0.35 2.59 -0.82", "O 2.83 2.26 -0.80", "O 0.25 -2.15 -0.71", "O 2.51 -0.17 1.22", "O -3.06 -0.19 -1.32"], "next_state_found": {"method": "HSE06", "higher_by_eV": {"HSE06": 0.12}, "net_spin_μB": 1, "structure": "One Ga lies on a 7-fold site of Hf, with 5 O at 1.90 to 2.07 Å. One W lies on a 7-fold site of Hf, with 7 O at 1.77 to 2.27 Å. Those two atoms are 3.90 Å apart. Its largest moments, in μB, are 0.88 on O."}}, {"method": "HSE06", "charge": 1, "stable_for_fermi_levels_eV": [0.55, 3.33], "net_spin_μB": 0, "structure": "One Ga lies on a 7-fold site of Hf, with 6 O at 1.94 to 2.26 Å. One W lies on a 7-fold site of Hf, with 7 O at 1.82 to 2.24 Å. Those two atoms are 3.71 Å apart.", "energy_eV": {"HSE06": 17282.098}, "of_which_Kumagai_Oba_correction_eV": -0.183, "nearest_atoms": ["Ga 1.38 1.24 0.06", "W -1.38 -1.24 -0.06", "O -2.21 -2.73 -0.69", "O -0.62 -0.18 -1.39", "O -2.59 -0.31 1.13", "O 0.34 2.63 -0.78", "O 1.78 2.10 1.77", "O -0.89 -2.18 1.61", "O 2.98 2.16 -0.78", "O 0.30 -2.23 -0.66", "O 2.13 -0.13 -1.25", "O -0.05 0.10 1.02", "O -3.03 -0.30 -1.25", "O 2.56 -0.27 1.27"], "next_state_found": {"method": "HSE06", "higher_by_eV": {"HSE06": 0.1}, "net_spin_μB": 0, "structure": "One Ga lies on a 7-fold site of Hf, with 5 O at 1.90 to 2.38 Å. One W lies on a 7-fold site of Hf, with 7 O at 1.76 to 2.25 Å. Those two atoms are 3.87 Å apart."}}, {"method": "HSE06", "charge": 0, "stable_for_fermi_levels_eV": [3.33, 3.8], "net_spin_μB": 1, "structure": "One Ga lies on a 7-fold site of Hf, with 6 O at 1.93 to 2.24 Å. One W lies on a 7-fold site of Hf, with 7 O at 1.89 to 2.28 Å. Those two atoms are 3.71 Å apart. Its largest moments, in μB, are 0.74 on W.", "energy_eV": {"HSE06": 17285.424}, "of_which_Kumagai_Oba_correction_eV": 0, "nearest_atoms": ["Ga 1.37 -1.25 0.06", "W -1.37 1.25 -0.06", "O -0.60 0.18 -1.42", "O 0.34 -2.65 -0.80", "O -2.27 2.80 -0.80", "O 1.79 -2.13 1.76", "O -0.88 2.16 1.62", "O -2.69 0.31 1.19", "O 2.99 -2.17 -0.78", "O 2.15 0.13 -1.26", "O 0.29 2.28 -0.73", "O -0.09 -0.17 1.06", "O 2.55 0.24 1.25", "O -3.03 0.27 -1.27"], "next_state_found": {"method": "HSE06", "higher_by_eV": {"HSE06": 0.11}, "net_spin_μB": 1, "structure": "One Ga lies on a 7-fold site of Hf, with 5 O at 1.90 to 2.37 Å. One W lies on a 7-fold site of Hf, with 7 O at 1.85 to 2.29 Å. Those two atoms are 3.82 Å apart. Its largest moments, in μB, are 0.73 on W."}}, {"method": "HSE06", "charge": -1, "stable_for_fermi_levels_eV": [3.8, 4.78], "net_spin_μB": 2, "structure": "One Ga lies on a 7-fold site of Hf, with 6 O at 1.94 to 2.25 Å. One W lies on a 7-fold site of Hf, with 7 O at 1.99 to 2.30 Å. Those two atoms are 3.65 Å apart. Its largest moments, in μB, are 1.48 on W.", "energy_eV": {"HSE06": 17289.227}, "of_which_Kumagai_Oba_correction_eV": 0.306, "nearest_atoms": ["Ga 1.35 -1.23 0.04", "W -1.35 1.23 -0.04", "O 0.36 -2.67 -0.79", "O 1.79 -2.11 1.75", "O -0.51 0.09 -1.44", "O -0.84 2.23 1.66", "O -2.29 2.90 -0.77", "O 2.98 -2.16 -0.79", "O -0.09 -0.16 1.07", "O 2.19 0.16 -1.26", "O -2.75 0.29 1.19", "O 0.30 2.32 -0.81", "O 2.54 0.26 1.25", "O -3.02 0.27 -1.31"], "next_state_found": {"method": "HSE06", "higher_by_eV": {"HSE06": 0.06}, "net_spin_μB": 2, "structure": "One Ga lies on a 7-fold site of Hf, with 6 O at 1.96 to 2.26 Å. One W lies on a 7-fold site of Hf, with 7 O at 2.01 to 2.32 Å. Those two atoms are 3.68 Å apart. Its largest moments, in μB, are 1.49 on W."}}, {"method": "HSE06", "charge": -2, "stable_for_fermi_levels_eV": [4.78, 5.13], "net_spin_μB": 3, "structure": "One Ga lies on a 7-fold site of Hf, with 6 O at 1.93 to 2.18 Å. One W lies 0.35 Å from a 7-fold site of Hf, with 6 O at 2.05 to 2.20 Å. Those two atoms are 3.52 Å apart. Its largest moments, in μB, are 2.17 on W, 0.12 on O, 0.11 on O and 0.10 on O.", "energy_eV": {"HSE06": 17294.004}, "of_which_Kumagai_Oba_correction_eV": 0.723, "nearest_atoms": ["Ga 1.25 -1.24 -0.04", "W -1.25 1.24 0.04", "O 0.26 0.16 -0.94", "O 1.65 -0.32 1.66", "O -0.20 -2.28 0.98", "O -1.03 0.39 1.89", "O 2.88 -0.29 -0.87", "O 2.07 -2.61 -1.38", "O -2.40 -0.30 -0.86", "O -0.24 2.74 1.15", "O 2.41 -2.68 1.12", "O -0.47 2.68 -1.41", "O -2.86 2.34 1.06", "O -0.65 -2.51 -1.58", "O -3.26 2.52 -1.55"], "next_state_found": {"method": "HSE06", "higher_by_eV": {"HSE06": 0.03}, "net_spin_μB": 3, "structure": "One Ga lies on a 7-fold site of Hf, with 6 O at 1.94 to 2.26 Å. One W lies 0.32 Å from a 7-fold site of Hf, with 6 O at 2.05 to 2.17 Å. Those two atoms are 3.60 Å apart. Its largest moments, in μB, are 2.13 on W, 0.12 on O, 0.11 on O and 0.10 on O."}}, {"method": "HSE06", "charge": -3, "stable_for_fermi_levels_eV": null, "net_spin_μB": 2, "structure": "One Ga lies on a 7-fold site of Hf, with 6 O at 1.93 to 2.25 Å. One W lies 0.51 Å from a 7-fold site of Hf, with 6 O at 2.06 to 2.27 Å and 1 Zr at 2.87 Å. Those two atoms are 3.78 Å apart. Its largest moments, in μB, are 1.57 on W.", "energy_eV": {"HSE06": 17299.177}, "of_which_Kumagai_Oba_correction_eV": 1.275}, {"method": "HSE06", "charge": -4, "stable_for_fermi_levels_eV": [5.13, 5.4], "net_spin_μB": 1, "structure": "One Ga lies on a 7-fold site of Hf, with 6 O at 1.95 to 2.17 Å. One W lies 0.70 Å from a 7-fold site of Hf, with 6 O at 2.04 to 2.72 Å and 1 Zr at 2.91 Å. Those two atoms are 3.55 Å apart. Of the host's other atoms, these have drawn together: O–Hf from 3.45 to 2.64 Å. Its largest moments, in μB, are 0.85 on W.", "energy_eV": {"HSE06": 17304.259}, "of_which_Kumagai_Oba_correction_eV": 1.909, "nearest_atoms": ["Ga -1.41 1.07 -0.15", "W 1.41 -1.07 0.15", "O -2.45 -0.37 -0.97", "O -1.06 0.23 1.61", "O 0.16 0.11 -1.01", "O 2.65 -0.35 -1.31", "O 1.38 -0.84 2.19", "O -0.64 2.45 -1.50", "O -2.89 2.15 0.84", "O -0.28 2.54 0.98", "O 2.29 -2.87 0.97", "O -0.30 -2.42 0.93", "O 2.22 -2.93 -1.65", "O -3.34 2.39 -1.69", "Zr 3.35 -1.49 2.28"], "next_state_found": {"method": "HSE06", "higher_by_eV": {"HSE06": 0.05}, "net_spin_μB": 1, "structure": "One Ga lies on a 7-fold site of Hf, with 6 O at 1.91 to 2.36 Å. One W lies 0.71 Å from a 7-fold site of Hf, with 6 O at 2.05 to 2.70 Å and 1 Zr at 2.91 Å. Those two atoms are 4.12 Å apart. Of the host's other atoms, these have drawn together: O–Hf from 3.45 to 2.66 Å. Its largest moments, in μB, are 0.85 on W."}}, {"method": "HSE06", "charge": -5, "stable_for_fermi_levels_eV": null, "net_spin_μB": 0, "structure": "One Ga lies on a 7-fold site of Hf, with 6 O at 1.95 to 2.14 Å. One W lies 0.84 Å from a 7-fold site of Hf, with 5 O at 2.03 to 2.45 Å, 1 Hf at 2.83 Å and 2 Zr at 2.86 to 2.91 Å. Those two atoms are 3.46 Å apart. Of the host's other atoms, these have drawn together: O–Hf from 3.45 to 2.55 Å.", "energy_eV": {"HSE06": 17309.82}, "of_which_Kumagai_Oba_correction_eV": 2.685}, {"method": "HSE06", "charge": -6, "stable_for_fermi_levels_eV": null, "net_spin_μB": 1, "structure": "One Ga lies 0.49 Å from a 7-fold site of Hf, with 5 O at 1.90 to 2.20 Å. One W lies 0.82 Å from a 7-fold site of Hf, with 4 O at 2.05 to 2.18 Å and 2 Zr at 2.62 to 2.64 Å. Those two atoms are 3.57 Å apart. Of the host's other atoms, these have drawn together: O–Zr from 3.45 to 2.86 Å and O–Hf from 3.28 to 2.52 Å. Its largest moments, in μB, are 0.63 on W.", "energy_eV": {"HSE06": 17315.109}, "of_which_Kumagai_Oba_correction_eV": 3.549}, {"method": "HSE06", "charge": -7, "stable_for_fermi_levels_eV": [5.4, 5.58], "net_spin_μB": 0, "structure": "One Ga lies 0.49 Å from a 7-fold site of Hf, with 5 O at 1.89 to 2.20 Å. One W lies 0.83 Å from a 7-fold site of Hf, with 4 O at 2.10 to 2.17 Å and 3 Zr at 2.49 to 2.90 Å. Those two atoms are 3.63 Å apart. Of the host's other atoms, these have drawn together: O–Zr from 3.45 to 2.88 Å, O–Zr from 3.45 to 2.86 Å and O–Hf from 3.28 to 2.47 Å.", "energy_eV": {"HSE06": 17320.451}, "of_which_Kumagai_Oba_correction_eV": 4.586, "nearest_atoms": ["Ga -1.26 -1.15 0.62", "W 1.26 1.15 -0.62", "O 0.48 -0.69 0.03", "O -0.87 -0.43 2.35", "O -2.12 0.23 -0.40", "O -2.65 -2.29 1.39", "O -0.37 2.42 -1.03", "O 3.13 0.40 0.00", "O 2.50 2.89 -1.00", "O -0.11 -2.81 1.49", "Zr 3.24 1.19 -2.13", "Zr 0.89 -1.05 -2.06", "O -0.14 -2.87 -1.18", "O -0.17 2.35 1.56", "O -3.00 -2.55 -1.19", "Zr 1.01 3.51 -2.28", "O 2.07 -0.06 -3.55"], "next_state_found": {"method": "HSE06", "higher_by_eV": {"HSE06": 0.52}, "net_spin_μB": 0, "structure": "One Ga lies on a 7-fold site of Hf, with 6 O at 1.86 to 2.41 Å. One W lies 0.97 Å from a 7-fold site of Hf, with 4 O at 2.07 to 2.36 Å, 2 Hf at 2.76 to 2.87 Å and 1 Zr at 2.82 Å. Those two atoms are 4.32 Å apart. Of the host's other atoms, these have drawn together: O–Hf from 3.45 to 2.69 Å, Zr–O from 3.23 to 2.18 Å and Zr–O from 3.23 to 2.25 Å. Of the host's other atoms, these have drawn apart: Hf–O from 2.25 to 3.00 Å."}}, {"method": "HSE06", "charge": -8, "stable_for_fermi_levels_eV": null, "net_spin_μB": 1, "structure": "One Ga lies on a 7-fold site of Hf, with 6 O at 1.87 to 2.29 Å. One W lies 0.97 Å from a 7-fold site of Hf, with 4 O at 2.06 to 2.35 Å, 2 Hf at 2.78 to 2.88 Å and 1 Zr at 2.80 Å. Those two atoms are 4.23 Å apart. Of the host's other atoms, these have drawn together: O–Hf from 3.45 to 2.64 Å, O–Hf from 3.45 to 2.64 Å, Zr–O from 3.23 to 2.19 Å and Zr–O from 3.23 to 2.25 Å. Of the host's other atoms, these have drawn apart: Hf–O from 2.25 to 3.08 Å. Its largest moments, in μB, are 0.36 on Zr and 0.17 on Hf.", "energy_eV": {"HSE06": 17326.995}, "of_which_Kumagai_Oba_correction_eV": 5.653}], "search": {"charges_tried": [-8, -7, -6, -5, -4, -3, -2, -1, 0, 1, 2, 3], "r2SCAN_relaxations_in_the_small_cell": 720, "r2SCAN_relaxations_in_the_main_cell": 89, "HSE06_relaxations": 51}, "host_crystal": {"lattice": "relaxed in r²SCAN", "primitive_cell_Å": ["0.0000 5.0513 0.0000", "-0.0078 0.0000 5.0786", "5.2656 0.0000 -0.0080"], "atoms_Å": ["Hf 0.1747 1.1744 0.0010", "Zr 5.1052 3.8692 2.5347", "Zr 2.4724 1.1821 2.5387", "Hf 2.8075 3.8769 -0.0031", "O 0.6838 2.1651 1.8207", "O 4.5383 2.8609 4.3656", "O 1.9054 2.1904 4.3696", "O 3.3166 2.8862 1.8166", "O 1.2180 4.8622 3.8199", "O 4.0558 0.1906 1.2611", "O 1.4230 4.8608 1.2651", "O 3.8508 0.1891 3.8159"], "static_permittivity_in_r2SCAN_xx_yy_zz": [20.5, 25.8, 24.5], "supercells": {"small": {"atoms": 96, "nearest_image_Å": 10.5}, "main": {"atoms": 144, "nearest_image_Å": 12.5, "matrix": [[-2, 1, -1], [1, -2, -1], [-1, -2, 1]], "k_point": [0.188, 0.187, -0.25]}, "large": {"atoms": 312, "nearest_image_Å": 16}}}, "notes_on_the_results": {"notes_with_values_in_HSE06_unless_they_name_another_method": ["Ga_Hf–W_Hf(-4) has more electrons than such parts usually hold, near the conduction band, so some may be the host's own.", "Ga_Hf–W_Hf(-7) has more electrons than such parts usually hold, near the conduction band, so some may be the host's own.", "Ga_Hf–W_Hf(-7) has a charge correction of 4.6 eV, so its energy is less sure.", "Ga_Hf–W_Hf(-7) fits a point charge poorly, so its correction may be off by 0.3 eV, by a rough estimate.", "Ga_Hf–W_Hf(-7) has a state in which atoms of the host have left their sites, which isn't counted, whether the host or a guest holds the further electrons. It would lie under the more positive charges for a Fermi level above 5.38 eV. The state that is given lies 0.06 eV above it.", "Ga_Hf–W_Hf(-6) has a state in which atoms of the host have left their sites, which isn't counted, whether the host or a guest holds the further electrons. It would lie under the more positive charges for a Fermi level above 5.26 eV.", "Ga_Hf–W_Hf(-5) has a state in which atoms of the host have left their sites, which isn't counted, whether the host or a guest holds the further electrons. It would lie under the more positive charges for a Fermi level above 5.02 eV.", "Ga_Hf–W_Hf(+3) has a state in which atoms of the host have joined or left their sites to take the further holes, which isn't counted. It would lie under the less positive charges for a Fermi level below 0.95 eV.", "Ga_Hf(-3) has more electrons than such parts usually hold, near the conduction band, so some may be the host's own.", "As the cell gives it, Ga_Hf would also take the charge -4 within 0.5 eV of the conduction band. That isn't counted, as those electrons may be the host's own, and so may those of any level as near to that band.", "Ga_Hf(-5) has a state in which atoms of the host have left their sites, which isn't counted, whether the host or a guest holds the further electrons. It would lie under the more positive charges for a Fermi level above 5.51 eV.", "Ga_Hf(-4) has a state in which atoms of the host have left their sites, which isn't counted, whether the host or a guest holds the further electrons. It would lie under the more positive charges for a Fermi level above 5.48 eV.", "Ga_Hf(-3) has a state in which atoms of the host have left their sites, which isn't counted, whether the host or a guest holds the further electrons. It would lie under the more positive charges for a Fermi level above 5.20 eV. The state that is given lies 0.20 eV above it.", "Ga_Hf(+1) has a state in which atoms of the host have joined or left their sites to take the further holes, which isn't counted. It would lie under the less positive charges for a Fermi level below 1.22 eV. The state that is given lies 1.04 eV above it.", "Ga_Hf(+2) has a state in which atoms of the host have joined or left their sites to take the further holes, which isn't counted. It would lie under the less positive charges for a Fermi level below 1.06 eV.", "W_Hf(-3) has more electrons than such parts usually hold, near the conduction band, so some may be the host's own.", "W_Hf(-4) has more electrons than such parts usually hold, near the conduction band, so some may be the host's own.", "W_Hf(-6) has more electrons than such parts usually hold, near the conduction band, so some may be the host's own.", "W_Hf(-6) has a charge correction of 2.5 eV, so its energy is less sure.", "W_Hf(-6) fits a point charge poorly, so its correction may be off by 0.2 eV, by a rough estimate.", "W_Hf(-6) has a state in which atoms of the host have left their sites, which isn't counted, whether the host or a guest holds the further electrons. It would lie under the more positive charges for a Fermi level above 5.34 eV. The state that is given lies 0.41 eV above it.", "The search of Ga_Hf–W_Hf went no further than -8, its own limit, though its parts alone reach -9 in all, so near the conduction band a level may be missing and the binding too weak.", "In HSE06 the host traps a hole by itself, 0.34 eV from the band's edge, so a further one that a defect holds no more than 0.05 eV deeper isn't counted."]}, "run_times": ["search of many r²SCAN relaxations, four at a time, in the small cell, 15 runs (96 atoms): 1,510 to 5,728 s each on 16 vCPUs (AMD EPYC).", "r²SCAN relaxation, in the main cell, 90 runs: 56 to 772 s each on 8 vCPUs (AMD EPYC, Intel Xeon).", "HSE06 band edges, in the primitive cell (12 atoms): 27 s on 32 vCPUs (AMD EPYC).", "r²SCAN band edges, in the primitive cell, 2 runs (12 atoms): 9 to 48 s each on 32 vCPUs (AMD EPYC).", "HSE06 relaxation, in the main cell, 52 runs: 7 to 39 s each on one H100.", "r²SCAN relaxation, in the large cell: 78 s on 32 vCPUs (AMD EPYC).", "r²SCAN relaxation, in the large cell, 7 runs: 7 to 15 s each on one H100.", "PBE0 relaxation, in the main cell, 8 runs: 6 to 12 s each on one H100.", "PBE0 band edges, in the primitive cell (12 atoms): 24 s on 32 vCPUs (AMD EPYC)."]}